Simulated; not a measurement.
{"step": "Ru(EtCp)* → Ru(cyclo[C(CH2CH2)CHCHCHCH])* + H*", "abbreviations": {"EtCp": "ethylcyclopentadienyl, C7H9"}, "face": "Ru(10-11)", "about": "Part of a network of reactions for the thermal atomic layer deposition of Ru on itself. The slab was cut from the crystal at rev-vdW-DF2's lattice (a = 2.711, c = 4.276 Å), and is 6.5 Å thick, with its lowest 50% of atoms held. In rev-vdW-DF2 its surface energy is 10% above that of the lowest face that was tried, (0001). In rev-vdW-DF2's tests of this slab with Cl, CO and an adatom, a finer k-mesh than the energies' moved an energy of adsorption by up to 0.02 eV (1.0%), a wider cell (where the site was the same) by 0.008 eV (0.4%), and more held layers by 0.09 eV (4.8%), where the percentages are of those energies' mean size.", "method": "Plane-wave PAW DFT in our DFT code. rev-vdW-DF2 made the structures and vibrations, from starts that learned potentials proposed, and r²SCAN+rVV10, optB88-vdW and RPBE are single points on those structures. optB88-vdW is close kin to rev-vdW-DF2, so their agreement shows little, and RPBE has no dispersion, so it binds large fragments too weakly. A star marks what is adsorbed. Each fragment is alone in its cell on a clean face, where a film that grows is crowded and rough. Energies are electronic, with no zero-point energy unless they say so. The slab is Ru56, with its lowest 28 atoms held, in a cell of 0.93 nm² by 25 Å, with a dipole correction. Its k-mesh is 2×2 shifted for structures and 3×3 for energies, which are extrapolated from a Gaussian smearing of 0.2 eV. Each energy had a search for lower electronic states. rev-vdW-DF2's also tested for a magnet, and the other methods have spin only where it found one. Wavenumbers are with the slab held still, so by the reduced mass the stretch of a bond to one of its atoms is too low, by up to about half where that atom is much the lighter. Reactants and products are each at their lowest found, and apart, from runs that aren't among those timed here. Atoms count as bonded within 1.22 times the sum of their covalent radii plus 0.1 Å, and hollows of different stacking aren't told apart.", "search": "The learned potential PET-MAD began 18 scans and 40 guesses with the bonds half made, and refined the lowest, which it also tried at 24 other places. Another learned potential climbed from 32 copies of the lowest tops. DFT tried 3 of the lowest paths, and a lower one may exist. Moves between sites and conformers are taken to be faster than the step. One calculator jumped between all these structures, which is the likely cause of any warning on its trajectory's energy.", "known_errors": ["Against 15 barriers of small molecules on Ru, Rh, Ir and NiAl, derived from measurements (three are those of functionals that match molecular beams, one of them RPBE), the mean absolute error was 0.41 eV (46% of the mean size) in rev-vdW-DF2, 0.50 (55%) in r²SCAN+rVV10, 0.35 (39%) in optB88-vdW and 0.16 (18%) in RPBE. On average rev-vdW-DF2 put the 7 from the gas 0.56 eV (77%) too low, the 5 splittings on the surface 0.29 eV (31%) too low and the 3 recombinations 0.28 eV (22%) too high. In rev-vdW-DF2, 29 differences between them of over 0.2 eV (0.87 on average) were 58% off, and 86% had the right sign. So rev-vdW-DF2 missed our pass mark (0.2 eV and 25%, with differences under 50% off and 85% right in sign). RPBE met it. Trends between faces are barely tested. No measured case had a halogen, a precursor or a large ligand, or was on Mo or a silicide.", "In all 26 whole reactions that were checked against tabulated enthalpies (of metal halides, carbonyls and RuO₄), all four methods put the way from the gaseous precursor to the film too far uphill, by a mean 1.6 to 1.9 eV a molecule (47% to 57% of the mean size). Their spread doesn't show this error, and how it's shared among the steps is unknown.", "A random 162 steps were searched again on PET-MAD alone, about three times as hard and from another seed. In rev-vdW-DF2 its top was over 0.1 eV lower (about 14% of a typical barrier) in 24, and that much higher in 11. Only 10 of the lower ones were converged saddles that lead to the products, and those were at most 0.5 eV lower.", "As a test of the program alone, VASP made r²SCAN+rVV10 single points on the same structures for 1099 steps of smaller fragments without spin. Its barriers differed from our DFT code's by a mean 0.004 eV (0.6% of their mean size), and by at most 0.03."], "outcome": "The top is a saddle that was converged on DFT's forces, with a negative curvature along its mode. DFT relaxations from its two sides gave the structures before and after it. Those could stop at 0.05 eV/Å, so either may be a shelf and no true minimum.", "top_above_the_reactants_eV": {"rev-vdW-DF2": 0.61, "r²SCAN+rVV10": 0.61, "optB88-vdW": 0.7, "RPBE": 0.81, "range": "0.20 eV, 29% of their mean size (0.09 eV without RPBE)"}, "reaction_energy_eV": {"rev-vdW-DF2": -0.24, "r²SCAN+rVV10": -0.35, "optB88-vdW": -0.09, "RPBE": 0.11, "range": "0.46 eV, 233% of their mean size (0.26 eV without RPBE)", "signs": "differ, but only by RPBE's"}, "rates": {"about": "By transition-state theory, at kT/h over the highest in free energy of the top and the two sides, with no tunnelling, diffusion or count of equivalent paths. Where two fragments meet, a constant is per site, and is to be multiplied by both coverages. The adsorbate's atoms vibrate harmonically on a rigid slab, with imaginary modes and those under 50 cm⁻¹ raised to that, which understates the entropy of what is loosely bound.", "°C": [200, 300, 400], "forward": {"rev-vdW-DF2_zero_point_change_to_the_top_eV": -0.14, "rev-vdW-DF2_prefactor_over_the_top_at_300_°C_per_s": "1.0e+12", "log10_rate_constant_per_s": {"rev-vdW-DF2": [7.0, 7.9, 8.6], "r²SCAN+rVV10": [7.0, 7.9, 8.5], "optB88-vdW": [6.1, 7.2, 7.9], "RPBE": [4.8, 6.1, 7.0], "range": [2.2, 1.8, 1.6], "range_without_RPBE": [0.9, 0.7, 0.7]}}, "backward": {"rev-vdW-DF2_zero_point_change_to_the_top_eV": 0.02, "rev-vdW-DF2_prefactor_over_the_top_at_300_°C_per_s": "1.6e+13", "log10_rate_constant_per_s": {"rev-vdW-DF2": [3.9, 5.6, 6.8], "r²SCAN+rVV10": [2.6, 4.5, 5.9], "optB88-vdW": [4.6, 6.1, 7.2], "RPBE": [5.5, 6.9, 7.9], "range": [2.9, 2.4, 2.0], "range_without_RPBE": [2.0, 1.6, 1.3]}}}, "in_rev-vdW-DF2": {"apart": {"Ru(EtCp)*": "Ru to 4 Ru", "Ru(cyclo[C(CH2CH2)CHCHCHCH])*": "Ru to 4 Ru; C to 2 Ru; H to 1 Ru", "H*": "H to 3 Ru"}, "along_the_path": {"before": {"eV_against_the_top_on_the_structures_mesh": -0.61, "parting_C2–H5_Å": 1.12, "bonded": "Ru to 4 Ru"}, "top": {"eV_against_the_top_on_the_structures_mesh": 0.0, "parting_C2–H5_Å": 1.54, "bonded": "Ru to 4 Ru; C to 1 Ru; H to 1 Ru"}, "after": {"eV_against_the_top_on_the_structures_mesh": -0.64, "parting_C2–H5_Å": 3.08, "bonded": "Ru to 4 Ru; C to 2 Ru; H to 2 Ru"}}, "at_the_top": {"bonds_to_the_slab_Å": {"Ru1–Ru(s)": [2.49, 2.49, 2.59, 2.59], "C2–Ru(s)": [2.3], "H5–Ru(s)": [1.69]}, "own_bonds_Å": {"C2–C6": 1.53, "Ru1–C9": 2.29, "C6–C9": 1.5, "Ru1–C10": 2.26, "C9–C10": 1.44, "Ru1–C12": 2.25, "C10–C12": 1.43, "Ru1–C14": 2.27, "C12–C14": 1.43, "Ru1–C16": 2.29, "C9–C16": 1.43, "C14–C16": 1.43}, "bader_charge_e": -0.07, "bader_charges_e": {"Ru1": 0.24, "C2": -0.16, "C6": 0.07, "C9": -0.08, "C10": -0.11, "C12": -0.1, "C14": -0.1, "C16": -0.1}, "work_function_eV": {"clean": 5.2, "with_it": 4.2}, "d_band_centre_of_the_bonded_atoms_when_clean_eV": -1.38, "largest_move_of_a_slab_atom_Å": 0.13, "wavenumbers_cm-1": "908i 57 74 84 98 124 161 202 243 304 325 328 348 414 487 563 564 614 755 782 789 813 830 864 867 891 974 1012 1033 1042 1047 1115 1185 1201 1232 1300 1341 1359 1384 1388 1405 1456 1718 2876 2921 2941 2991 3131 3136 3145 3154", "structure_Å": "Ru1 0.00 0.00 1.56; C2 3.81 -0.13 2.39; H3 4.85 -0.34 2.68; H4 3.66 0.96 2.44; H5 3.88 -1.18 1.27; C6 2.83 -0.88 3.30; H7 3.22 -0.81 4.33; H8 2.81 -1.95 3.05; C9 1.42 -0.37 3.33; C10 0.24 -1.18 3.47; H11 0.22 -2.26 3.48; C12 -0.89 -0.31 3.60; H13 -1.93 -0.62 3.72; C14 -0.42 1.04 3.53; H15 -1.03 1.94 3.58; C16 1.00 1.00 3.36; H17 1.64 1.87 3.25; Ru(s) 1.30 1.34 -0.24; Ru(s) 1.28 -1.34 -0.24; Ru(s) -1.37 1.44 0.05; Ru(s) -1.37 -1.44 0.06; Ru(s) 3.57 0.01 0.11"}}, "run_times": ["a search for a fragment's poses with the learned potential PET-MAD (73 atoms): 684 s on 16 vCPUs (AMD EPYC).", "a search for a step's saddles with the learned potential PET-MAD (73 atoms): 566 s on 16 vCPUs (AMD EPYC).", "rev-vdW-DF2 search for a saddle and its ends in our DFT code, with the learned potential PET-MAD choosing the steps (73 atoms): 727 s on 16 vCPUs (AMD EPYC).", "rev-vdW-DF2 relaxation of a slab in our DFT code (56 atoms): 27 s on 16 vCPUs (AMD EPYC).", "rev-vdW-DF2 single point on a slab in our DFT code, with a search for lower electronic states, 3 runs (56 to 73 atoms): 19 to 730 s each on 16 vCPUs (AMD EPYC, Intel Xeon).", "r²SCAN+rVV10 single point on a slab in our DFT code, with a search for lower electronic states, 2 runs (56 to 73 atoms): 107 to 462 s each on 16 vCPUs (AMD EPYC, Intel Xeon).", "optB88-vdW single point on a slab in our DFT code, with a search for lower electronic states, 2 runs (56 to 73 atoms): 68 to 209 s each on 16 vCPUs (Intel Xeon).", "RPBE single point on a slab in our DFT code, with a search for lower electronic states, 2 runs (56 to 73 atoms): 29 to 121 s each on 16 vCPUs (AMD EPYC, Intel Xeon).", "searches for saddles and their ends with a learned potential, and not DFT (73 atoms): 21 s on one shared H100.", "rev-vdW-DF2 force constants of an adsorbate by finite differences in our DFT code, 3 runs (73 atoms): 355 to 1,568 s each on 16 vCPUs (AMD EPYC, Intel Xeon)."]}